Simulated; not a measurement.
{"fragment": "CH3C(CH3)O", "formula": "C3H6O", "face": "TiN(100)", "about": "Part of a network of reactions for the thermal atomic layer deposition of TiN on itself. The slab was cut from the crystal at rev-vdW-DF2's lattice (a = 4.230 Å), and is 6.4 Å thick, with its lowest 50% of atoms held and N and Ti outermost. In rev-vdW-DF2 it had the lowest surface energy of 6 endings with the film's own formula, of 6 low-index faces that aren't polar, each in its smallest cell. In rev-vdW-DF2's tests of this slab with Cl, CO and an adatom, a finer k-mesh than the energies' moved an energy of adsorption by up to 0.03 eV (1.4%), a wider cell (where the site was the same) by 0.010 eV (0.5%), and more held layers by 0.12 eV (6.2%), where the percentages are of those energies' mean size. Its low work function can bring the program's warning of density in the vacuum, but 7.5 Å more vacuum moved the energies of NH₃, NH₂ and Br by under 0.001 eV (0.1% of their binding). Vibrations are taken on a rigid slab, so by the reduced mass the stretch of a bond to one of its N, other than H's, can be a quarter or more too low.", "method": "Plane-wave PAW DFT. rev-vdW-DF2 made the structures and vibrations, from starts that learned potentials proposed, and r²SCAN+rVV10, optB88-vdW and RPBE are single points on those structures. optB88-vdW is close kin to rev-vdW-DF2, so their agreement shows little, and RPBE has no dispersion, so it binds large fragments too weakly. A star marks what is adsorbed. Each fragment is alone in its cell on a clean face, where a film that grows is crowded and rough. Energies are electronic, with no zero-point energy unless they say so. The slab is Ti48N48, with its lowest 48 atoms held, in a cell of 1.07 nm² by 25 Å, with a dipole correction. Its k-mesh is 2×2 shifted for structures and 3×3 for energies, which are extrapolated from a Gaussian smearing of 0.2 eV. Each energy had a search for lower electronic states. rev-vdW-DF2's also tested for a magnet, and the other methods have spin only where it found one. Free molecules and solids were relaxed in rev-vdW-DF2 too, in cells and meshes of their own, and each method has one cutoff for them and the slab. Atoms count as bonded within 1.22 times the sum of their covalent radii plus 0.1 Å, and hollows of different stacking aren't told apart. Wavenumbers are with the slab held still, so by the reduced mass the stretch of a bond to one of its atoms is too low, by up to about half where that atom is much the lighter.", "search": "The learned potential PET-MAD relaxed 112 starts, which were made by docking it at random sites. It then tried 64 changes to the lowest. Another learned potential relaxed 144 more starts. DFT relaxed 5 of the proposed structures.", "known_errors": ["Against 9 binding energies of H, O and small molecules on Ru, Rh and Ir, derived from measurements, the mean absolute error was 0.33 eV (29% of the mean size) in rev-vdW-DF2, 0.49 (43%) in r²SCAN+rVV10, 0.33 (29%) in optB88-vdW and 0.29 (25%) in RPBE. In rev-vdW-DF2, all of them were too strong. RPBE's error is mostly that of NH₃ and two alkanes, which it binds too weakly or not at all. In rev-vdW-DF2, 7 differences between them of over 0.2 eV (0.61 on average) were 25% off, and 100% had the right sign. So rev-vdW-DF2 missed our pass mark (0.2 eV and 25%, with differences under 50% off and 85% right in sign). Trends between faces are barely tested. No measured case had a halogen, a precursor or a large ligand, or was on Mo or a compound.", "A random 75 early fragments were searched again, about three times as hard and from another seed. In rev-vdW-DF2 that found a state over 0.1 eV lower (3% of a mean formation energy) in 6 of them, by at most 0.8 eV. The larger ones among them had had about 50 to 65 starts on PET-MAD, where later ones have 112."], "adsorption_energy_eV": {"reaction": "CH3C(CH3)O(g) → CH3C(CH3)O*", "rev-vdW-DF2": -0.96, "r²SCAN+rVV10": -1.32, "optB88-vdW": -1.14, "RPBE": 0.02, "range": "1.34 eV, 156% of their mean size (0.36 eV without RPBE)", "signs": "too near zero to tell"}, "formation_energy_eV": {"reaction": "3 CH4(g) + H2O(g) → CH3C(CH3)O* + 4 H2(g)", "rev-vdW-DF2": 1.91, "r²SCAN+rVV10": 1.92, "optB88-vdW": 1.67, "RPBE": 3.2, "range": "1.53 eV, 70% of their mean size (0.25 eV without RPBE)", "signs": "agree"}, "desorption": {"about": "Whole, by detailed balance with an ideal gas, assuming that every collision sticks with no barrier, on 15 sites a nm². It may react sooner. The adsorbate's atoms vibrate harmonically on a rigid slab, with imaginary modes and those under 50 cm⁻¹ raised to that, which understates the entropy of what is loosely bound.", "°C": [200, 300, 400], "rev-vdW-DF2_zero_point_change_on_adsorbing_eV": 0.02, "free_energy_of_adsorption_at_10_Pa_eV": {"rev-vdW-DF2": [0.44, 0.72, 1.01], "r²SCAN+rVV10": [0.08, 0.37, 0.65], "optB88-vdW": [0.25, 0.54, 0.83]}, "log10_rate_constant_per_s": {"rev-vdW-DF2": [8.7, 10.4, 11.5], "r²SCAN+rVV10": [4.9, 7.2, 8.8], "optB88-vdW": [6.7, 8.7, 10.1], "range": [3.8, 3.2, 2.7]}, "unbound_at_this_structure_or_too_weakly_bound_for_a_rate_in": ["RPBE"]}, "in_rev-vdW-DF2": {"bonded": "C to 1 Ti; O to 1 Ti", "bonds_to_the_slab_Å": {"C5–Ti(s)": [2.29], "O10–Ti(s)": [1.84]}, "own_bonds_Å": {"C1–C5": 1.52, "C5–C6": 1.52, "C5–O10": 1.45}, "bader_charge_e": -0.95, "bader_charges_e": {"C1": 0.02, "C5": 0.18, "C6": 0.02, "O10": -1.03}, "work_function_eV": {"clean": 3.17, "with_it": 3.72}, "d_band_centre_of_the_bonded_atoms_when_clean_eV": 0.8, "largest_move_of_a_slab_atom_Å": 0.35, "wavenumbers_cm-1": "75 131 144 187 199 248 273 331 432 451 582 769 871 892 952 1050 1106 1120 1317 1332 1399 1413 1427 1443 2865 2868 2917 2920 2981 2985", "poses_and_their_eV_above_it_on_the_structures_mesh": [["C to 1 Ti; O to 1 Ti", 0.0], ["O to 1 Ti", 0.09]], "structure_Å": "C1 0.00 0.00 2.92; H2 -0.64 -0.88 3.09; H3 -0.60 0.77 2.40; H4 0.27 0.43 3.91; C5 1.25 -0.38 2.13; C6 2.09 -1.38 2.92; H7 3.03 -1.61 2.39; H8 2.37 -0.97 3.91; H9 1.54 -2.32 3.08; O10 2.04 0.82 1.94; Ti(s) 0.73 -1.14 0.04; Ti(s) 2.37 1.32 0.20"}, "run_times": ["a search for a fragment's poses with the learned potential PET-MAD (106 atoms): 1,012 s on 16 vCPUs (Intel Xeon).", "relaxations with a learned potential, and not DFT (106 atoms): 27 s on one shared H100.", "rev-vdW-DF2 relaxation of a slab, 6 runs (96 to 106 atoms): 72 to 544 s each on 16 vCPUs (AMD EPYC, Intel Xeon).", "rev-vdW-DF2 single point on a slab, with a search for lower electronic states, 4 runs (96 to 106 atoms): 53 to 611 s each on 16 vCPUs (AMD EPYC, Intel Xeon).", "r²SCAN+rVV10 single point on a slab, with a search for lower electronic states, 2 runs (96 to 106 atoms): 141 to 239 s each on 16 vCPUs (AMD EPYC, Intel Xeon).", "optB88-vdW single point on a slab, with a search for lower electronic states, 2 runs (96 to 106 atoms): 53 to 201 s each on 16 vCPUs (AMD EPYC, Intel Xeon).", "RPBE single point on a slab, with a search for lower electronic states, 2 runs (96 to 106 atoms): 84 to 125 s each on 16 vCPUs (Intel Xeon).", "rev-vdW-DF2 force constants of an adsorbate by finite differences in the DFT code, 2 runs (106 atoms): 521 to 1,477 s each on 16 vCPUs (AMD EPYC, Intel Xeon)."]}